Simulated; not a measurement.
{"formula": "Pt2Si", "space_group": "I4/mmm", "property": "surface energy and work function", "of": {"face": "(1 0 1)", "termination": "Pt, with Si at 0.82 Å beneath it as cut"}, "method": {"name": "r²SCAN on a slab", "program": "dft", "known_error": "In our r²SCAN tests, work functions were 0.2 eV too low on average and up to 0.7 (37 faces of 16 crystals), and five elements' mean surface energies within 21% of measurement; compounds' are untested."}, "notes": ["The surface stress is rough: in our test on one face of a metal, it went from 0.8 to 1.9 N/m with the mesh and the thickness.", "The cut breaks 21.3 Pt–Pt (2.79 to 2.98 Å) and 14.2 Pt–Si (2.47 Å) bonds per nm², for the two new faces together.", "The slab is bare and stoichiometric. A learned potential (PET-OMat) chose its cut and starting positions, from which r²SCAN relaxed it. A reconstruction may have been missed, and no other thickness was tried.", "The values leave out spin–orbit coupling."], "structure": {"cell": {"a": 3.945, "c": 5.952}, "sites": [["Pt", "4d", 0, 0.5, 0.25], ["Si", "2a", 0, 0, 0]], "relaxed_in": "r²SCAN", "starting_structure": "a measured one from the Crystallography Open Database", "slab": {"atoms": 15, "thickness_A": 16.4, "surface_cell": {"a": 3.95, "b": 4.08, "gamma": 118.9}}}, "values": {"surface_energy_J_per_m2": 1.41, "work_function_eV": 4.96, "tensile_surface_stress_averaged_over_directions_N_per_m": -0.5, "outer_atoms_move_out_from_slab_middle_A": {"Pt": -0.25}}, "measured": ["Measured on Pt2Si (I4/mmm): work function 5.6 eV (approximate mid-value of reported values).", "Measured on SiPt2 (I4/mmm): work function 5.17 eV (photoemission in ultrahigh vacuum)."], "ground_state": {"method": "r²SCAN", "program": "dft", "energy_above_hull_meV_per_atom": 0, "magnetic_order": "none"}, "run_times": {"this_property": ["The learned potential PET-OMat, first guess at the structure, which DFT may not use (3 atoms): 10 s on 4 vCPUs (AMD EPYC).", "The learned potential PET-OMat, screening and relaxations of candidate slabs, 3 runs (at most 112 atoms): from 22 s (1 face) to 97 s (13 faces) on 16 vCPUs (Intel Xeon), summing to 2.5 min.", "r²SCAN relaxation in a fixed cell, 3 runs (cell with vacuum): from 72 s (15 atoms, 100 k-points, 5 steps) to 2.1 min (24 atoms, 63 k-points, 4 steps) on 16 vCPUs, summing to 5.2 min.", "r²SCAN single point, 4 runs: from 25 s (6 atoms, 2,200 k-points) to 91 s (30 atoms, 100 k-points, cell with vacuum) on 16 vCPUs (AMD EPYC), summing to 3.3 min.", "r²SCAN single point, 2 runs (3 atoms): 42 s (3,920 k-points) and 50 s (4,480 k-points) on 4 vCPUs (Intel Xeon).", "Together these used 3.1 vCPU-hours.", "These runs were for 3 cuts of its faces together."]}}